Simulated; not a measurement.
{"material": "amorphous SiO₂/largely crystalline HfO₂ with an oxide layer of 75% Lu and 25% P", "family": "dipole layers between amorphous silica and largely crystalline hafnia", "design": {"dopant": "Lu", "codopant": "P", "share": 25}, "added_cations_1e14_per_cm2": {"Lu": 5.44, "P": 1.81}, "method": "Learned potentials made this structure. NEP89 quenched the two films, and PET-MAD relaxed them, and then, with every mass set to 25 u, melted the middle of the stack at 5000 K, held it at 3200 K for 4.5 ps, cooled it to 1400 K in 9 ps and then to 100 K, and relaxed it. r²SCAN at 500 eV (PAW, Γ point, dipole correction) then relaxed it for up to 12 steps, towards 0.12 eV/Å. Atoms tagged 0 stayed where the potentials put them, and those tagged 2 moved as one body. The undoped stacks' and crystalline oxides' values were calculated beforehand in the DFT code, with the same PAW files. A threshold shift is the vacuum step of a blank, which is the same stack with a layer of HfO₂, less this stack's. In trials with P alone, no chain of bonds joined the silica to the hafnia in 3 of 16 cells. The shift of such a cell is that of two separate faces with the oxide between them, and not of a bonded gate stack.", "check_against_measurements": "This method missed its check: for six elements, differences between mean shifts were 0.32 V off, where 0.25 was allowed and predicting no change gives 0.44. That supports a large change's direction, and not its size. The other quantities are unchecked. No measured shift was compared for Lu. No measured shift was compared for P.", "limits": "There is no silicon channel, gate metal or fixed charge, and the layer was put at the interface by hand. The potentials have no explicit long-range electrostatics. PET-MAD's energies favour large dipoles more than r²SCAN's do, so it probably exaggerates differences between layers. The slab's free faces can set its gap. The melt's height is fixed by an assumed volume for each oxide, which the added thickness mostly repeats.", "note": "This is one small glass. Its step scatters from glass to glass by 0.6 to 1.2 V, depending on the layer, so only the mean of many is a prediction. A state's shares are as the DFT code divides it among the atoms, and another division would give other shares.", "zero_of_the_shifts": "The blank only adds HfO₂ to HfO₂, which should shift nothing, yet its vacuum step lies 0.26 ± 0.05 V from that of the stack with no layer, for an unknown cause. So the zero of these shifts is unsure by about that much, and those from the blank were mostly more negative than the measured ones.", "threshold_shift_of_all_cells_V": {"mean": -0.301, "standard_error": 0.088, "cells": 125, "mean_from_the_stack_with_no_layer": -0.046}, "r2SCAN": {"vacuum_step_hafnia_less_silica_eV": 0.313, "slab_gap_eV": 3.4, "highest_filled_state_shares": {"Si": 0.0, "O": 0.95, "Hf": 0.05, "P": 0.0, "Lu": 0.0}, "lowest_empty_state_shares": {"Si": 0.09, "O": 0.62, "Hf": 0.02, "P": 0.01, "Lu": 0.26}, "threshold_shift_V": -2.334, "largest_force_left_eV_per_angstrom": 0.111, "dopants": {"Lu": {"effective_coordination_number": 4.91, "oxygen_bond_angstrom": 2.176, "share_of_its_oxygens_on_Si": 0.24, "share_of_its_oxygens_on_Hf": 0.48}, "P": {"effective_coordination_number": 3.89, "oxygen_bond_angstrom": 1.535, "share_of_its_oxygens_on_Si": 0.25, "share_of_its_oxygens_on_Hf": 0.12}}, "Si_O_Si_bridges": 44, "oxygens_on_one_Si": 8, "O_O_bonds": 0}, "structure_from_the_learned_potentials": {"cell_angstrom": [10.5, 10.5, 29.0], "elements": "Si O O Si O O Si O O O O O O O O O O O Si Si O Si O O O O Si Si O O Si O O Si Si O Si O Si Si O O O O Si Si O O O O O O O Si Si O O O Si Si Si O O Si O O O Si O O O Si O Hf Hf O Hf O O O Hf O O Hf O O O O O O Hf Hf Hf O O O O Hf O Hf Hf O O Hf Hf O O Hf O Hf Hf O Hf O Hf O Hf O O O O O Hf O O Hf O O O Hf O O O O O O O O O O O Hf O Hf P O Lu O O O O Lu P Lu Lu O O O O O Lu Lu O O O O", "tags": "1101100101110010011011110110010001000101000001111001001000110110100010101112221221122122211212112222111212211222211211112211221211212112212211121111111111111111111111", "positions_angstrom": [[4.172, 9.95, 11.279], [3.696, 6.602, 9.689], [6.627, 9.704, 5.223], [9.842, 10.33, 11.672], [3.216, 5.702, 13.691], [6.718, 4.893, 7.417], [4.509, 2.993, 8.13], [5.878, 2.935, 8.992], [7.6, 8.615, 7.514], [0.408, 0.846, 12.281], [5.257, 6.186, 12.006], [7.089, 9.833, 9.775], [5.556, 5.339, 5.079], [1.045, 4.351, 5.74], [4.128, 9.848, 9.683], [8.348, 3.036, 8.08], [1.243, 9.675, 5.354], [7.57, 4.58, 10.039], [0.659, 6.112, 10.907], [0.204, 8.68, 6.13], [4.195, 8.369, 11.64], [7.041, 10.089, 11.361], [2.895, 0.197, 11.864], [0.797, 7.404, 9.926], [4.457, 6.346, 7.199], [8.333, 0.504, 11.73], [4.849, 7.118, 10.733], [7.862, 9.688, 6.299], [9.864, 2.401, 6.043], [1.359, 4.818, 10.182], [4.021, 10.445, 8.239], [7.293, 3.114, 5.631], [2.915, 6.08, 5.106], [0.874, 3.324, 9.695], [3.371, 5.82, 8.262], [4.822, 3.277, 6.55], [7.117, 3.914, 8.66], [10.306, 9.865, 10.188], [1.555, 5.878, 5.996], [4.825, 5.875, 13.591], [3.652, 4.265, 8.679], [3.831, 10.454, 5.119], [1.917, 5.953, 7.577], [3.85, 1.557, 8.329], [6.113, 4.17, 6.078], [1.863, 1.488, 11.856], [6.145, 7.462, 9.75], [8.464, 3.828, 12.492], [5.578, 0.158, 11.765], [1.891, 1.73, 5.972], [5.171, 9.845, 7.258], [1.734, 2.117, 10.356], [8.015, 0.734, 6.788], [0.844, 2.901, 6.476], [8.836, 4.247, 10.99], [9.223, 9.119, 5.621], [2.683, 10.059, 7.404], [0.941, 3.118, 8.09], [10.316, 8.51, 9.257], [7.344, 8.372, 9.091], [2.395, 0.167, 5.917], [1.04, 6.439, 12.432], [8.835, 7.844, 9.475], [8.362, 2.306, 6.609], [9.672, 8.97, 12.602], [4.749, 7.971, 5.2], [0.517, 7.113, 5.738], [4.431, 6.442, 5.585], [9.611, 5.656, 11.167], [0.293, 8.938, 7.737], [9.861, 3.191, 10.299], [5.069, 9.499, 5.658], [7.915, 9.196, 14.44], [0.455, 8.224, 16.558], [9.215, 0.588, 18.582], [3.755, 9.184, 22.101], [4.872, 7.435, 22.39], [6.237, 0.432, 23.862], [10.291, 7.242, 20.263], [3.753, 5.689, 22.102], [4.87, 0.434, 22.387], [0.021, 4.059, 20.312], [8.95, 0.598, 16.535], [7.536, 9.178, 23.491], [3.755, 2.186, 22.1], [7.512, 7.511, 19.802], [9.005, 5.681, 22.102], [6.281, 2.178, 21.904], [8.68, 0.428, 23.913], [5.28, 0.287, 20.181], [9.074, 6.78, 18.749], [2.287, 9.182, 23.495], [1.556, 6.046, 19.869], [3.431, 3.936, 23.914], [5.454, 5.472, 18.014], [10.414, 2.175, 18.132], [8.68, 3.927, 23.912], [4.869, 3.937, 22.388], [8.684, 7.43, 23.919], [7.532, 2.178, 23.488], [1.46, 9.633, 19.875], [5.402, 4.371, 13.867], [0.461, 9.515, 18.111], [2.284, 2.184, 23.49], [1.703, 5.27, 16.597], [0.988, 3.935, 23.864], [9.006, 9.178, 22.101], [6.059, 8.934, 19.597], [5.599, 8.245, 17.652], [10.124, 7.43, 22.393], [10.12, 3.93, 22.389], [1.035, 9.173, 21.911], [7.535, 5.679, 23.491], [7.613, 9.831, 18.641], [4.477, 6.807, 16.788], [3.436, 7.437, 23.921], [1.251, 2.647, 19.658], [5.313, 3.897, 20.132], [2.992, 5.973, 18.293], [0.502, 6.431, 15.224], [6.283, 9.176, 21.907], [6.243, 7.43, 23.864], [3.858, 4.138, 18.419], [2.678, 4.117, 20.087], [6.238, 3.933, 23.862], [2.284, 5.685, 23.494], [10.264, 0.336, 20.302], [1.031, 2.178, 21.906], [2.332, 7.845, 19.928], [6.121, 2.032, 19.769], [6.282, 5.68, 21.906], [8.967, 7.874, 16.991], [1.032, 5.678, 21.908], [0.465, 6.208, 17.975], [8.875, 3.938, 15.201], [3.43, 0.436, 23.912], [9.004, 2.177, 22.098], [0.89, 9.106, 14.935], [0.993, 7.429, 23.869], [0.989, 0.434, 23.863], [5.048, 7.316, 20.278], [6.382, 5.758, 19.796], [1.981, 3.543, 17.782], [10.12, 0.429, 22.389], [5.31, 1.674, 16.45], [1.117, 3.836, 15.185], [3.237, 3.543, 14.45], [3.679, 4.796, 16.248], [2.34, 2.576, 12.868], [4.077, 1.946, 15.607], [5.204, 6.891, 14.834], [1.97, 7.529, 14.013], [8.353, 8.374, 13.269], [7.188, 3.366, 14.151], [10.088, 2.436, 16.12], [2.556, 7.371, 16.215], [8.062, 5.153, 18.945], [8.549, 6.911, 13.525], [7.909, 1.959, 19.24], [7.272, 8.636, 12.128], [7.379, 9.46, 16.526], [9.964, 5.234, 13.821], [5.592, 0.212, 16.682], [5.084, 2.373, 17.888], [6.543, 2.312, 15.808], [2.348, 0.853, 19.689]]}, "structure_after_r2SCAN": {"cell_angstrom": [10.5, 10.5, 29.0], "elements": "Si O O Si O O Si O O O O O O O O O O O Si Si O Si O O O O Si Si O O Si O O Si Si O Si O Si Si O O O O Si Si O O O O O O O Si Si O O O Si Si Si O O Si O O O Si O O O Si O Hf Hf O Hf O O O Hf O O Hf O O O O O O Hf Hf Hf O O O O Hf O Hf Hf O O Hf Hf O O Hf O Hf Hf O Hf O Hf O Hf O O O O O Hf O O Hf O O O Hf O O O O O O O O O O O Hf O Hf P O Lu O O O O Lu P Lu Lu O O O O O Lu Lu O O O O", "tags": "1101100101110010011011110110010001000101000001111001001000110110100010101112221221122122211212112222111212211222211211112211221211212112212211121111111111111111111111", "positions_angstrom": [[4.249, 9.945, 11.272], [3.724, 6.627, 9.658], [6.627, 9.704, 5.223], [9.951, 10.398, 11.642], [3.549, 5.898, 13.487], [6.718, 4.893, 7.417], [4.509, 2.993, 8.13], [5.875, 2.945, 8.991], [7.6, 8.615, 7.514], [0.492, 0.934, 12.267], [5.536, 6.244, 11.796], [7.163, 9.92, 9.764], [5.556, 5.339, 5.079], [1.045, 4.351, 5.74], [4.21, 9.849, 9.675], [8.348, 3.036, 8.08], [1.243, 9.675, 5.354], [7.617, 4.562, 10.036], [0.775, 6.176, 10.784], [0.204, 8.68, 6.13], [4.199, 8.348, 11.622], [7.151, 10.099, 11.366], [2.955, 0.185, 11.818], [0.92, 7.5, 9.855], [4.457, 6.346, 7.199], [8.429, 0.526, 11.739], [4.918, 7.16, 10.633], [7.862, 9.688, 6.299], [9.864, 2.401, 6.043], [1.467, 4.857, 10.099], [4.021, 10.445, 8.239], [7.293, 3.114, 5.631], [2.915, 6.08, 5.106], [0.951, 3.351, 9.693], [3.371, 5.82, 8.262], [4.822, 3.277, 6.55], [7.117, 3.914, 8.66], [10.412, 9.974, 10.14], [1.555, 5.878, 5.996], [5.161, 5.998, 13.39], [3.652, 4.265, 8.679], [3.831, 10.454, 5.119], [1.917, 5.953, 7.577], [3.85, 1.557, 8.329], [6.113, 4.17, 6.078], [1.975, 1.517, 11.87], [6.152, 7.569, 9.632], [8.723, 3.994, 12.486], [5.661, 0.09, 11.793], [1.891, 1.73, 5.972], [5.171, 9.845, 7.258], [1.847, 2.188, 10.382], [8.015, 0.734, 6.788], [0.844, 2.901, 6.476], [8.95, 4.352, 10.946], [9.223, 9.119, 5.621], [2.683, 10.059, 7.404], [0.941, 3.118, 8.09], [10.375, 8.585, 9.271], [7.404, 8.454, 9.096], [2.395, 0.167, 5.917], [1.246, 6.48, 12.282], [8.893, 7.944, 9.494], [8.362, 2.306, 6.609], [9.857, 8.971, 12.476], [4.749, 7.971, 5.2], [0.517, 7.113, 5.738], [4.431, 6.442, 5.585], [9.711, 5.777, 10.922], [0.293, 8.938, 7.737], [9.943, 3.24, 10.285], [5.069, 9.499, 5.658], [8.134, 9.249, 14.284], [1.014, 8.599, 16.287], [9.782, 0.955, 18.312], [4.365, 9.61, 21.792], [5.482, 7.861, 22.081], [6.847, 0.858, 23.553], [10.922, 7.687, 19.969], [4.363, 6.115, 21.792], [5.48, 0.86, 22.078], [0.591, 4.477, 19.99], [9.482, 0.889, 16.25], [8.146, 9.604, 23.182], [4.365, 2.612, 21.79], [8.107, 7.909, 19.555], [9.615, 6.107, 21.793], [6.891, 2.604, 21.595], [9.29, 0.854, 23.604], [5.882, 0.706, 19.895], [9.661, 7.182, 18.504], [2.897, 9.608, 23.186], [2.18, 6.484, 19.584], [4.041, 4.362, 23.605], [6.032, 5.774, 17.678], [11.012, 2.492, 17.816], [9.29, 4.353, 23.602], [5.479, 4.363, 22.078], [9.294, 7.856, 23.61], [8.142, 2.604, 23.179], [2.061, 10.056, 19.565], [5.666, 4.462, 13.631], [1.064, 9.93, 17.798], [2.894, 2.611, 23.181], [2.249, 5.652, 16.339], [1.598, 4.361, 23.554], [9.616, 9.604, 21.792], [6.642, 9.336, 19.347], [6.26, 8.49, 17.356], [10.734, 7.856, 22.084], [10.73, 4.356, 22.079], [1.645, 9.599, 21.601], [8.145, 6.105, 23.182], [8.192, 10.208, 18.408], [5.044, 7.118, 16.514], [4.046, 7.863, 23.612], [1.805, 3.052, 19.369], [5.904, 4.309, 19.825], [3.598, 6.358, 17.972], [0.939, 6.778, 15.022], [6.893, 9.602, 21.597], [6.853, 7.856, 23.555], [4.426, 4.486, 18.131], [3.256, 4.522, 19.79], [6.848, 4.359, 23.553], [2.894, 6.111, 23.184], [10.866, 0.764, 19.996], [1.641, 2.604, 21.597], [2.96, 8.28, 19.582], [6.72, 2.443, 19.488], [6.892, 6.106, 21.596], [9.537, 8.271, 16.758], [1.642, 6.105, 21.599], [1.069, 6.638, 17.712], [9.387, 4.124, 15.192], [4.04, 0.862, 23.603], [9.614, 2.603, 21.789], [1.402, 9.409, 14.605], [1.603, 7.855, 23.56], [1.599, 0.86, 23.554], [5.626, 7.714, 19.962], [6.953, 6.162, 19.475], [2.514, 3.943, 17.512], [10.73, 0.855, 22.079], [5.639, 1.825, 16.276], [1.579, 4.213, 14.932], [3.626, 3.696, 14.276], [4.205, 5.062, 15.974], [2.516, 2.539, 12.921], [4.344, 2.092, 15.525], [5.714, 7.013, 14.534], [2.384, 7.772, 13.674], [8.549, 8.366, 13.156], [7.569, 3.794, 14.247], [10.735, 2.608, 15.811], [3.101, 7.671, 15.848], [8.625, 5.566, 18.623], [8.78, 6.916, 13.44], [8.491, 2.353, 18.919], [7.442, 8.605, 12.029], [7.881, 9.797, 16.328], [10.434, 5.414, 13.823], [5.91, 0.393, 16.639], [5.608, 2.701, 17.62], [6.837, 2.298, 15.432], [2.947, 1.266, 19.37]]}, "run_times": ["melt and quench of 2 cells with the learned potential PET-MAD, 64 runs (166 atoms): 4,031 to 7,036 s each on 4 vCPUs (AMD EPYC).", "r²SCAN relaxation, 126 runs (166 atoms): 109 to 1,159 s each on 16 vCPUs (AMD EPYC, Intel Xeon).", "HSE06 single point, 4 runs (166 atoms): 487 to 1,197 s each on 16 vCPUs (AMD EPYC, Intel Xeon)."]}